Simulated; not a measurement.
{"series": "on α-cristobalite SiO₂(101) with 4.9 single silanols per nm²: HY replaces a surface OH with Y, releasing H₂O", "what_changes": "the molecule HY", "about": "These values are gathered from the members' own records, and the series may have further members that aren't given here. A pair of members is compared in the methods that have both. The methods disagree on it if two put it in opposite orders, each by more than any stated margin, and it's otherwise too close to tell if one is within that margin. Signs are counted likewise. A percentage is null where the mean size is within the margin. Agreement between methods doesn't show that they're right.", "quantities": [{"quantity": "the barrier from the lowest earlier minimum on the surface to the saddle, in eV", "methods_and_checks": ["Plane-wave PAW DFT on slabs in the DFT code, with no zero-point terms. A learned potential proposed the structures, r²SCAN+rVV10 converged them, and any other method is a single point on those. This sort of step hasn't been checked against measurements. Where 17 of our saddles' energies from the gas were set against experiments, mostly for small molecules on silicon and metals, r²SCAN+rVV10 was off by 0.38 eV on average (70% of their mean size), and too low in 16. On the same structures the error was 0.30 eV (55%) in rev-vdW-DF2, 0.28 eV (51%) in RPBE. RPBE has no dispersion term, so can put a state that dispersion binds, as it does a large adsorbed molecule, far too high. The methods' agreement is therefore also counted without it. A value “on a cluster” is a hybrid's on the slab, corrected to the named method on a cluster that is cut from it, and so isn't independent of that hybrid's."], "members": [{"member": "CF₃COOH", "note": "Only a later part of the step has a saddle."}, {"member": "EtSH", "r²SCAN+rVV10": 1.61, "CCSD(T) on a cluster": 1.84, "HSE06-D3(BJ)": 1.62, "rev-vdW-DF2": 1.54, "RPBE": 1.66, "ωB97M-V": 1.74}, {"member": "MeSO₃H", "r²SCAN+rVV10": 0.91, "CCSD(T) on a cluster": 0.91, "HSE06-D3(BJ)": 0.95, "rev-vdW-DF2": 0.97, "RPBE": 1.31, "ωB97M-V": 0.86}, {"member": "aniline", "r²SCAN+rVV10": 1.78, "CCSD(T) on a cluster": 1.9, "HSE06-D3(BJ)": 1.79, "rev-vdW-DF2": 1.75, "RPBE": 2.06, "ωB97M-V": 1.83}], "agreement": {"margin": 0.03, "all methods but CCSD(T) on a cluster and RPBE": {"on_each_member's_sign": {"agree": 3, "disagree": 0}, "on_each_pair's_order": {"agree": 3, "disagree": 0}}, "all methods": {"on_each_member's_sign": {"agree": 3, "disagree": 0}, "on_each_pair's_order": {"agree": 3, "disagree": 0}}, "HSE06-D3(BJ) against r²SCAN+rVV10": {"on_each_member's_sign": {"agree": 3, "disagree": 0}, "on_each_pair's_order": {"agree": 3, "disagree": 0}, "mean_difference": 0.02, "mean_absolute_difference_as_percent_of_the_mean_size": 1.4, "mean_absolute_difference_in_changes_between_members_as_percent_of_their_mean_size": 3.4}, "rev-vdW-DF2 against r²SCAN+rVV10": {"on_each_member's_sign": {"agree": 3, "disagree": 0}, "on_each_pair's_order": {"agree": 3, "disagree": 0}, "mean_difference": -0.0133, "mean_absolute_difference_as_percent_of_the_mean_size": 3.7, "mean_absolute_difference_in_changes_between_members_as_percent_of_their_mean_size": 14.9}, "ωB97M-V against r²SCAN+rVV10": {"on_each_member's_sign": {"agree": 3, "disagree": 0}, "on_each_pair's_order": {"agree": 3, "disagree": 0}, "mean_difference": 0.0433, "mean_absolute_difference_as_percent_of_the_mean_size": 5.3, "mean_absolute_difference_in_changes_between_members_as_percent_of_their_mean_size": 20.7}, "CCSD(T) on a cluster against r²SCAN+rVV10": {"on_each_member's_sign": {"agree": 3, "disagree": 0}, "on_each_pair's_order": {"agree": 3, "disagree": 0}, "mean_difference": 0.117, "mean_absolute_difference_as_percent_of_the_mean_size": 8.1, "mean_absolute_difference_in_changes_between_members_as_percent_of_their_mean_size": 26.4}, "RPBE against r²SCAN+rVV10": {"on_each_member's_sign": {"agree": 3, "disagree": 0}, "on_each_pair's_order": {"agree": 3, "disagree": 0}, "mean_difference": 0.243, "mean_absolute_difference_as_percent_of_the_mean_size": 17.0, "mean_absolute_difference_in_changes_between_members_as_percent_of_their_mean_size": 40.2}}}, {"quantity": "the largest rise on the whole way from the reactants to the products, any desorption included, in eV", "methods_and_checks": ["Plane-wave PAW DFT on slabs in the DFT code, with no zero-point terms. A learned potential proposed the structures, r²SCAN+rVV10 converged them, and any other method is a single point on those. This sort of step hasn't been checked against measurements. Where 17 of our saddles' energies from the gas were set against experiments, mostly for small molecules on silicon and metals, r²SCAN+rVV10 was off by 0.38 eV on average (70% of their mean size), and too low in 16. On the same structures the error was 0.30 eV (55%) in rev-vdW-DF2, 0.28 eV (51%) in RPBE. RPBE has no dispersion term, so can put a state that dispersion binds, as it does a large adsorbed molecule, far too high. The methods' agreement is therefore also counted without it. A value “on a cluster” is a hybrid's on the slab, corrected to the named method on a cluster that is cut from it, and so isn't independent of that hybrid's."], "members": [{"member": "CF₃COOH", "note": "Only a later part of the step has a saddle."}, {"member": "EtSH", "r²SCAN+rVV10": 1.61, "CCSD(T) on a cluster": 1.84, "HSE06-D3(BJ)": 1.62, "rev-vdW-DF2": 1.54, "RPBE": 1.66, "ωB97M-V": 1.74}, {"member": "MeSO₃H", "r²SCAN+rVV10": 0.91, "CCSD(T) on a cluster": 0.91, "HSE06-D3(BJ)": 0.95, "rev-vdW-DF2": 0.97, "RPBE": 1.31, "ωB97M-V": 0.86}, {"member": "aniline", "r²SCAN+rVV10": 1.78, "CCSD(T) on a cluster": 1.9, "HSE06-D3(BJ)": 1.79, "rev-vdW-DF2": 1.75, "RPBE": 2.06, "ωB97M-V": 1.83}], "agreement": {"margin": 0.03, "all methods but CCSD(T) on a cluster and RPBE": {"on_each_member's_sign": {"agree": 3, "disagree": 0}, "on_each_pair's_order": {"agree": 3, "disagree": 0}}, "all methods": {"on_each_member's_sign": {"agree": 3, "disagree": 0}, "on_each_pair's_order": {"agree": 3, "disagree": 0}}, "HSE06-D3(BJ) against r²SCAN+rVV10": {"on_each_member's_sign": {"agree": 3, "disagree": 0}, "on_each_pair's_order": {"agree": 3, "disagree": 0}, "mean_difference": 0.02, "mean_absolute_difference_as_percent_of_the_mean_size": 1.4, "mean_absolute_difference_in_changes_between_members_as_percent_of_their_mean_size": 3.4}, "rev-vdW-DF2 against r²SCAN+rVV10": {"on_each_member's_sign": {"agree": 3, "disagree": 0}, "on_each_pair's_order": {"agree": 3, "disagree": 0}, "mean_difference": -0.0133, "mean_absolute_difference_as_percent_of_the_mean_size": 3.7, "mean_absolute_difference_in_changes_between_members_as_percent_of_their_mean_size": 14.9}, "ωB97M-V against r²SCAN+rVV10": {"on_each_member's_sign": {"agree": 3, "disagree": 0}, "on_each_pair's_order": {"agree": 3, "disagree": 0}, "mean_difference": 0.0433, "mean_absolute_difference_as_percent_of_the_mean_size": 5.3, "mean_absolute_difference_in_changes_between_members_as_percent_of_their_mean_size": 20.7}, "CCSD(T) on a cluster against r²SCAN+rVV10": {"on_each_member's_sign": {"agree": 3, "disagree": 0}, "on_each_pair's_order": {"agree": 3, "disagree": 0}, "mean_difference": 0.117, "mean_absolute_difference_as_percent_of_the_mean_size": 8.1, "mean_absolute_difference_in_changes_between_members_as_percent_of_their_mean_size": 26.4}, "RPBE against r²SCAN+rVV10": {"on_each_member's_sign": {"agree": 3, "disagree": 0}, "on_each_pair's_order": {"agree": 3, "disagree": 0}, "mean_difference": 0.243, "mean_absolute_difference_as_percent_of_the_mean_size": 17.0, "mean_absolute_difference_in_changes_between_members_as_percent_of_their_mean_size": 40.2}}}, {"quantity": "the saddle's energy from the gas, in eV", "methods_and_checks": ["Plane-wave PAW DFT on slabs in the DFT code, with no zero-point terms. A learned potential proposed the structures, r²SCAN+rVV10 converged them, and any other method is a single point on those. This sort of step hasn't been checked against measurements. Where 17 of our saddles' energies from the gas were set against experiments, mostly for small molecules on silicon and metals, r²SCAN+rVV10 was off by 0.38 eV on average (70% of their mean size), and too low in 16. On the same structures the error was 0.30 eV (55%) in rev-vdW-DF2, 0.28 eV (51%) in RPBE. RPBE has no dispersion term, so can put a state that dispersion binds, as it does a large adsorbed molecule, far too high. The methods' agreement is therefore also counted without it. A value “on a cluster” is a hybrid's on the slab, corrected to the named method on a cluster that is cut from it, and so isn't independent of that hybrid's."], "members": [{"member": "CF₃COOH", "note": "Only a later part of the step has a saddle."}, {"member": "EtSH", "r²SCAN+rVV10": 0.97, "CCSD(T) on a cluster": 1.24, "HSE06-D3(BJ)": 0.93, "rev-vdW-DF2": 0.94, "RPBE": 1.62, "ωB97M-V": 1.13}, {"member": "MeSO₃H", "r²SCAN+rVV10": -0.12, "CCSD(T) on a cluster": -0.08, "HSE06-D3(BJ)": -0.14, "rev-vdW-DF2": 0.04, "RPBE": 0.83, "ωB97M-V": -0.14}, {"member": "aniline", "r²SCAN+rVV10": 0.97, "CCSD(T) on a cluster": 1.09, "HSE06-D3(BJ)": 0.91, "rev-vdW-DF2": 1.0, "RPBE": 1.92, "ωB97M-V": 1.03}], "agreement": {"margin": 0.03, "all methods but CCSD(T) on a cluster and RPBE": {"on_each_member's_sign": {"agree": 2, "disagree": 1}, "on_each_pair's_order": {"agree": 2, "disagree": 1}}, "all methods": {"on_each_member's_sign": {"agree": 2, "disagree": 1}, "on_each_pair's_order": {"agree": 2, "disagree": 1}}, "HSE06-D3(BJ) against r²SCAN+rVV10": {"on_each_member's_sign": {"agree": 3, "disagree": 0}, "on_each_pair's_order": {"agree": 2, "disagree": 0, "too_close_to_tell": 1}, "mean_difference": -0.04, "mean_absolute_difference_as_percent_of_the_mean_size": 5.8, "mean_absolute_difference_in_changes_between_members_as_percent_of_their_mean_size": 3.7}, "rev-vdW-DF2 against r²SCAN+rVV10": {"on_each_member's_sign": {"agree": 2, "disagree": 1}, "on_each_pair's_order": {"agree": 2, "disagree": 0, "too_close_to_tell": 1}, "mean_difference": 0.0533, "mean_absolute_difference_as_percent_of_the_mean_size": 10.7, "mean_absolute_difference_in_changes_between_members_as_percent_of_their_mean_size": 17.4}, "ωB97M-V against r²SCAN+rVV10": {"on_each_member's_sign": {"agree": 3, "disagree": 0}, "on_each_pair's_order": {"agree": 2, "disagree": 0, "too_close_to_tell": 1}, "mean_difference": 0.0667, "mean_absolute_difference_as_percent_of_the_mean_size": 11.7, "mean_absolute_difference_in_changes_between_members_as_percent_of_their_mean_size": 16.5}, "CCSD(T) on a cluster against r²SCAN+rVV10": {"on_each_member's_sign": {"agree": 3, "disagree": 0}, "on_each_pair's_order": {"agree": 2, "disagree": 0, "too_close_to_tell": 1}, "mean_difference": 0.143, "mean_absolute_difference_as_percent_of_the_mean_size": 20.9, "mean_absolute_difference_in_changes_between_members_as_percent_of_their_mean_size": 21.1}, "RPBE against r²SCAN+rVV10": {"on_each_member's_sign": {"agree": 2, "disagree": 1}, "on_each_pair's_order": {"agree": 2, "disagree": 0, "too_close_to_tell": 1}, "mean_difference": 0.85, "mean_absolute_difference_as_percent_of_the_mean_size": 123.8, "mean_absolute_difference_in_changes_between_members_as_percent_of_their_mean_size": 27.5}}}, {"quantity": "the adsorption energy, in eV", "methods_and_checks": ["Plane-wave PAW DFT on slabs in the DFT code, with no zero-point terms. A learned potential proposed the structures, r²SCAN+rVV10 converged them, and any other method is a single point on those. This sort of step hasn't been checked against measurements. Where 17 of our saddles' energies from the gas were set against experiments, mostly for small molecules on silicon and metals, r²SCAN+rVV10 was off by 0.38 eV on average (70% of their mean size), and too low in 16. On the same structures the error was 0.30 eV (55%) in rev-vdW-DF2, 0.28 eV (51%) in RPBE. RPBE has no dispersion term, so can put a state that dispersion binds, as it does a large adsorbed molecule, far too high. The methods' agreement is therefore also counted without it. A value “on a cluster” is a hybrid's on the slab, corrected to the named method on a cluster that is cut from it, and so isn't independent of that hybrid's."], "members": [{"member": "CF₃COOH", "note": "Its own record lists a doubt. Its path starts with one bond already parted, for which no saddle was located.", "r²SCAN+rVV10": -0.92, "CCSD(T) on a cluster": -0.85, "HSE06-D3(BJ)": -0.86, "rev-vdW-DF2": -0.82, "RPBE": -0.19, "ωB97M-V": -0.85}, {"member": "EtSH", "r²SCAN+rVV10": -0.64, "CCSD(T) on a cluster": -0.6, "HSE06-D3(BJ)": -0.69, "rev-vdW-DF2": -0.6, "RPBE": -0.05, "ωB97M-V": -0.6}, {"member": "MeSO₃H", "r²SCAN+rVV10": -1.03, "CCSD(T) on a cluster": -0.99, "HSE06-D3(BJ)": -1.1, "rev-vdW-DF2": -0.93, "RPBE": -0.48, "ωB97M-V": -1.0}, {"member": "aniline", "r²SCAN+rVV10": -0.8, "CCSD(T) on a cluster": -0.82, "HSE06-D3(BJ)": -0.88, "rev-vdW-DF2": -0.75, "RPBE": -0.14, "ωB97M-V": -0.81}], "agreement": {"margin": 0.03, "all methods but CCSD(T) on a cluster and RPBE": {"on_each_member's_sign": {"agree": 4, "disagree": 0}, "on_each_pair's_order": {"agree": 5, "disagree": 0, "too_close_to_tell": 1}}, "all methods": {"on_each_member's_sign": {"agree": 4, "disagree": 0}, "on_each_pair's_order": {"agree": 5, "disagree": 0, "too_close_to_tell": 1}}, "HSE06-D3(BJ) against r²SCAN+rVV10": {"on_each_member's_sign": {"agree": 4, "disagree": 0}, "on_each_pair's_order": {"agree": 5, "disagree": 0, "too_close_to_tell": 1}, "mean_difference": -0.035, "mean_absolute_difference_as_percent_of_the_mean_size": 7.7, "mean_absolute_difference_in_changes_between_members_as_percent_of_their_mean_size": 34.1}, "rev-vdW-DF2 against r²SCAN+rVV10": {"on_each_member's_sign": {"agree": 4, "disagree": 0}, "on_each_pair's_order": {"agree": 6, "disagree": 0}, "mean_difference": 0.0725, "mean_absolute_difference_as_percent_of_the_mean_size": 8.6, "mean_absolute_difference_in_changes_between_members_as_percent_of_their_mean_size": 17.8}, "ωB97M-V against r²SCAN+rVV10": {"on_each_member's_sign": {"agree": 4, "disagree": 0}, "on_each_pair's_order": {"agree": 6, "disagree": 0}, "mean_difference": 0.0325, "mean_absolute_difference_as_percent_of_the_mean_size": 4.4, "mean_absolute_difference_in_changes_between_members_as_percent_of_their_mean_size": 19.4}, "CCSD(T) on a cluster against r²SCAN+rVV10": {"on_each_member's_sign": {"agree": 4, "disagree": 0}, "on_each_pair's_order": {"agree": 5, "disagree": 0, "too_close_to_tell": 1}, "mean_difference": 0.0325, "mean_absolute_difference_as_percent_of_the_mean_size": 5.0, "mean_absolute_difference_in_changes_between_members_as_percent_of_their_mean_size": 20.9}, "RPBE against r²SCAN+rVV10": {"on_each_member's_sign": {"agree": 4, "disagree": 0}, "on_each_pair's_order": {"agree": 6, "disagree": 0}, "mean_difference": 0.633, "mean_absolute_difference_as_percent_of_the_mean_size": 74.6, "mean_absolute_difference_in_changes_between_members_as_percent_of_their_mean_size": 47.3}}}, {"quantity": "the reaction energy, in eV", "methods_and_checks": ["Plane-wave PAW DFT on slabs in the DFT code, with no zero-point terms. A learned potential proposed the structures, r²SCAN+rVV10 converged them, and any other method is a single point on those. This sort of step hasn't been checked against measurements. Where 17 of our saddles' energies from the gas were set against experiments, mostly for small molecules on silicon and metals, r²SCAN+rVV10 was off by 0.38 eV on average (70% of their mean size), and too low in 16. On the same structures the error was 0.30 eV (55%) in rev-vdW-DF2, 0.28 eV (51%) in RPBE. RPBE has no dispersion term, so can put a state that dispersion binds, as it does a large adsorbed molecule, far too high. The methods' agreement is therefore also counted without it. A value “on a cluster” is a hybrid's on the slab, corrected to the named method on a cluster that is cut from it, and so isn't independent of that hybrid's."], "members": [{"member": "CF₃COOH", "note": "Its own record lists a doubt.", "r²SCAN+rVV10": 0.01, "HSE06-D3(BJ)": 0.0, "rev-vdW-DF2": 0.06, "RPBE": 0.24, "ωB97M-V": -0.01}, {"member": "EtSH", "r²SCAN+rVV10": 0.35, "HSE06-D3(BJ)": 0.18, "rev-vdW-DF2": 0.31, "RPBE": 0.57, "ωB97M-V": 0.34}, {"member": "MeSO₃H", "r²SCAN+rVV10": -0.33, "HSE06-D3(BJ)": -0.43, "rev-vdW-DF2": -0.28, "RPBE": 0.02, "ωB97M-V": -0.36}, {"member": "aniline", "r²SCAN+rVV10": 0.17, "HSE06-D3(BJ)": 0.05, "rev-vdW-DF2": 0.16, "RPBE": 0.59, "ωB97M-V": 0.12}], "agreement": {"margin": 0.03, "all methods but RPBE": {"on_each_member's_sign": {"agree": 3, "disagree": 0, "too_close_to_tell": 1}, "on_each_pair's_order": {"agree": 6, "disagree": 0}}, "all methods": {"on_each_member's_sign": {"agree": 2, "disagree": 0, "too_close_to_tell": 2}, "on_each_pair's_order": {"agree": 5, "disagree": 0, "too_close_to_tell": 1}}, "HSE06-D3(BJ) against r²SCAN+rVV10": {"on_each_member's_sign": {"agree": 3, "disagree": 0, "too_close_to_tell": 1}, "on_each_pair's_order": {"agree": 6, "disagree": 0}, "mean_difference": -0.1, "mean_absolute_difference_as_percent_of_the_mean_size": 46.5, "mean_absolute_difference_in_changes_between_members_as_percent_of_their_mean_size": 22.7}, "rev-vdW-DF2 against r²SCAN+rVV10": {"on_each_member's_sign": {"agree": 3, "disagree": 0, "too_close_to_tell": 1}, "on_each_pair's_order": {"agree": 6, "disagree": 0}, "mean_difference": 0.0125, "mean_absolute_difference_as_percent_of_the_mean_size": 17.4, "mean_absolute_difference_in_changes_between_members_as_percent_of_their_mean_size": 15.0}, "ωB97M-V against r²SCAN+rVV10": {"on_each_member's_sign": {"agree": 3, "disagree": 0, "too_close_to_tell": 1}, "on_each_pair's_order": {"agree": 6, "disagree": 0}, "mean_difference": -0.0275, "mean_absolute_difference_as_percent_of_the_mean_size": 12.8, "mean_absolute_difference_in_changes_between_members_as_percent_of_their_mean_size": 5.9}, "RPBE against r²SCAN+rVV10": {"on_each_member's_sign": {"agree": 2, "disagree": 0, "too_close_to_tell": 2}, "on_each_pair's_order": {"agree": 5, "disagree": 0, "too_close_to_tell": 1}, "mean_difference": 0.305, "mean_absolute_difference_as_percent_of_the_mean_size": 141.9, "mean_absolute_difference_in_changes_between_members_as_percent_of_their_mean_size": 32.7}}}]}